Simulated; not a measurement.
{"formula": "La3MgCo8", "space_group": "P3m1", "property": "magnetic ground state among collinear orders", "method": {"name": "r²SCAN", "program": "dft", "known_error": "On metals of V to Ni other than oxides and halides in our tests, it told rightly whether a magnet has a net moment or is an antiferromagnet in 82 of 96, made strong magnets' net moments 14% too large on average, and gave moments to 13 of 22 that have no magnetic order. Its competing phases and elements may have used any of our builds. Put on one zero, their energies agreed within 0.13 meV per atom in nine of ten, but about one magnetic run in fifty ended in another state."}, "notes": ["The moments are spins alone, and a site's is that within a sphere whose radius is about 0.4 of its atom's shortest bond.", "A label such as La1 counts that element's sites, in the structure's order.", "r²SCAN puts the magnetic metals Cr, Fe and Co too low in energy beside many of their compounds, so one that has been made can seem unstable, most of all where that element is among its competing phases.", "Plain r²SCAN's moments in the antiferromagnetic metals that we tested were about right where the measured ones are large, but 1 to 2 μB too high where those are about 2 μB or less. Plain r²SCAN also gives moments, small or large, to many metals that have no magnetic order."], "caution": "Some of these results are doubtful; see the notes after them.", "structure": {"cell": {"a": 5.003, "c": 9.046}, "sites": [["La", "1a", 0, 0, 0], ["La", "1a", 0, 0, 0.3707], ["La", "1b", "1/3", "2/3", 0.5191], ["Mg", "1b", "1/3", "2/3", 0.8664], ["Co", "1c", "2/3", "1/3", 0.4425], ["Co", "1c", "2/3", "1/3", 0.9354], ["Co", "3d", 0.5021, 0.4979, 0.1822], ["Co", "3d", 0.831, 0.169, 0.7024]], "relaxed_in": "r²SCAN", "starting_structure": "a calculated one from the Alexandria database"}, "values": {"magnetic_order": "antiferromagnetic", "kind_of_order_is_decided_in_this_method": false, "net_moment_μB_per_formula_unit": 0.0, "site_moments_μB": {"La1": [0.24, -0.24], "La2": [0.07, -0.07], "La3": [0.19, -0.19], "Mg": [0.08, -0.08], "Co1": [1.51, -1.51], "Co2": [1.77, -1.77], "Co3": [1.61, -1.61], "Co4": [1.77, -1.77]}, "list_of_orders": [{"order": "the ground state's order (spins opposed in none of the Co2–Co4 pairs at 2.55 Å, none of the Co2–Co3 pairs at 2.63 Å, none of the Co1–Co4 pairs at 2.76 Å and all of the Co1–Co3 pairs at 2.77 Å)", "energy_meV_per_magnetic_atom": -0.3}, {"order": "parallel spins", "energy_meV_per_magnetic_atom": 0}, {"order": "spins opposed in none of the Co2–Co4 pairs at 2.55 Å, none of the Co2–Co3 pairs at 2.63 Å, all of the Co1–Co4 pairs at 2.76 Å and none of the Co1–Co3 pairs at 2.77 Å", "energy_meV_per_magnetic_atom": 17.7}]}, "ground_state": {"method": "r²SCAN", "program": "dft", "energy_above_hull_meV_per_atom": 131}, "notes_on_the_results": {"notes": ["By their coarse meshes of k-points, the list's energies can be several meV off.", "The magnetic order is undecided, since the lowest states are too close to rank with confidence. One of them has a net moment of 10.5 μB per formula unit, and the values are for another. Spins are parallel out to 2.65 Å, and opposed in all of the Co1–Co3 pairs at 2.75 Å.", "This is the lowest state found from 18 collinear starts. The list's distances and energies, per Co, are from rougher runs with fewer k-points, on the structure relaxed from parallel spins. With the two compared states relaxed and with the full k-points, this state lies 1.0 meV per Co below parallel spins. The list leaves out further states, from +20 up."]}}